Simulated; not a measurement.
{"formula": "NaGeH", "space_group": "P2_1/m", "property": "relaxed structure and formation energy", "method": {"name": "r²SCAN", "program": "dft", "known_error": "On compounds other than oxides and halides in our tests, it missed measured formation enthalpies by 0.06 eV per atom and volumes by 1.6% on average. Its competing phases and elements may have used any of our builds. Put on one zero, their energies agreed within 0.13 meV per atom in nine of ten, but about one magnetic run in fifty ended in another state."}, "notes": ["A learned potential took the relaxation's first steps, and DFT finished it. No distortion of lower symmetry was looked for, except any that an order of spins or orbitals brings, so the crystal may be unstable against one.", "The hull is built from a list of measured and predicted phases of these elements, in the same method. Most of those were relaxed by a learned potential and then loosely by DFT, which in a few left the potential's cell as it was.", "The formation energy leaves out zero-point energy, which matters with so much hydrogen.", "The formation energy is relative to bcc Na, diamond Ge and H₂ molecules.", "Our list of phases has no other structure of this formula, so none was compared."], "caution": "Some of these results are doubtful; see the notes after them.", "values": {"formation_energy_eV_per_atom": -0.172, "energy_above_hull_meV_per_atom": 20, "cohesive_energy_eV_per_atom": 2.6, "band_gap_eV": 0.44, "gap_is_direct": false, "least_direct_gap_eV": 0.49, "density_g_per_cm3": 3.05, "volume_Å3_per_atom": 17.53, "magnetic_order": "none", "dimensions_of_bonding": 3, "is_polar": false, "nearest_neighbours_Å": {"Ge–H": 1.61, "Na–H": 2.35}, "neighbours": {"Na": "3 H (2 at 2.35 and 1 at 2.47 Å) and 3 Ge (1 at 3.11 and 2 at 3.14 Å)", "Ge": "1 H at 1.61 Å, 2 Ge at 2.58 Å (Ge–Ge–Ge 102°) and 3 Na (1 at 3.11 and 2 at 3.14 Å)", "H": "1 Ge at 1.61 Å and 3 Na (2 at 2.35 and 1 at 2.47 Å) [HGeNa₃ tetrahedron, angles 103 to 116°]"}, "shortest_distances_of_other_pairs_Å": {"Na–Na": 3.61}, "lowest_mixture_of_other_formulas": [{"formula": "NaH", "space_group": "Fm-3m", "share_of_atoms": 0.667, "formation_energy_eV_per_atom": -0.288, "structure_is_from": "the Materials Project"}, {"formula": "Ge", "share_of_atoms": 0.333}], "energy_above_that_mixture_meV_per_atom": 20}, "structure": {"cell": {"a": 4.733, "b": 3.995, "c": 6.049, "beta": 113.08}, "sites": [["Na", "2e", 0.1108, 0.25, 0.2981], ["Ge", "2e", 0.4448, 0.25, 0.8545], ["H", "2e", 0.7898, 0.25, 0.8637]], "relaxed_in": "r²SCAN", "before_relaxation": {"source": "a calculated one from the Alexandria database", "space_group": "P2_1/m", "cell": {"a": 4.739, "b": 4.057, "c": 6.037, "beta": 112.79}, "sites": [["Na", "2e", 0.113, 0.25, 0.2992], ["Ge", "2e", 0.442, 0.25, 0.8532], ["H", "2e", 0.7907, 0.25, 0.8605]]}}, "notes_on_the_results": {"notes": ["With a gap as narrow as this crystal's, r²SCAN can put the wrong valley lowest, as it does in Ge.", "Through its 3 H, Na shares edges with 2 Na, and corners with 2 Na (Na–H–Na 116°). That count leaves out Ge.", "The relaxed crystal is itself among the listed phases, one from Alexandria.", "No moments survive from a start with parallel spins.", "The band gap is indirect, from the zone-boundary point k = (0, 0, 0.5) to a point near k = (0.18, 0, −0.55). At their nearest, the two edges' k-points lie 0.25 Å⁻¹ apart. The least direct gap lies at a point near k = (0.12, 0, −0.53). Here k is in the reciprocal axes of the conventional cell.", "In r²SCAN, a gap as narrow as this crystal's is often half the real one, or less."]}, "run_times": {"relaxation_and_ground_state": ["The learned potential PET-MAD, first guess at the structure, which DFT may not use (6 atoms): 11 s on 4 vCPUs (Intel Xeon).", "r²SCAN single point, 2 runs (6 atoms): 8 s (100 k-points, spin-polarised) and 10 s (350 k-points) on 4 vCPUs (Intel Xeon).", "r²SCAN relaxation (6 atoms, 180 k-points, 7 steps): 14 s on 4 vCPUs (Intel Xeon).", "r²SCAN single point with band energies (6 atoms, 216 k-points, bands at 326 k-points): 6 s on 16 vCPUs (Intel Xeon).", "r²SCAN single point with band energies, 3 runs (6 atoms, 216 k-points): from 9 s (bands at 42 k-points) to 11 s (bands at 37 k-points) on 4 vCPUs (Intel Xeon), summing to 30 s.", "Together these used 6.5 vCPU-minutes."]}}